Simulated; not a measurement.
{"series": "A metal's adatom takes a ligand from the terrace and desorbs (the metal and its face: Ru on Ru(0001); the element that it takes: Cl; its other ligands, which are O atoms: 0; the atoms of that element on the cell's terrace: 6)", "what_changes": "the atoms of that element that it already has", "about": "These values are gathered from the members' own records, and the series may have further members that aren't given here. A pair of members is compared in the methods that have both. The methods disagree on it if two put it in opposite orders, each by more than any stated margin, and it's otherwise too close to tell if one is within that margin. Signs are counted likewise. A percentage is null where the mean size is within the margin. Agreement between methods doesn't show that they're right.", "quantities": [{"quantity": "the barrier to the ligand's uptake, from the lowest earlier minimum, in eV", "methods_and_checks": ["Plane-wave PAW DFT on slabs in the DFT code, with no zero-point terms. A learned potential proposed the structures, r²SCAN+rVV10 converged them, and any other method is a single point on those. This sort of step hasn't been checked against measurements. In a related check of 14 measured bonds of H, O, Cl and I atoms to metals, r²SCAN+rVV10 overbound by a mean 12% (28% in the four with a halogen), where RPBE erred by 5%. RPBE has no dispersion term, so can put a state that dispersion binds, as it does a large adsorbed molecule, far too high. The methods' agreement is therefore also counted without it. Each member's path starts from just one arrangement. So a difference of several tenths of an eV, or as much as a barrier itself, may only reflect the side from which the ligand comes, or a missed path."], "members": [{"member": "1", "note": "Its own record lists a doubt. Its path ends 0.62 eV above the lowest adsorbed product found.", "r²SCAN+rVV10": 0.14, "rev-vdW-DF2": 0.18, "RPBE": 0.15}, {"member": "2", "note": "Its own record lists a doubt. At the barrier's saddle another adsorbed Cl moves most. Its path ends 0.26 eV above the lowest adsorbed product found.", "r²SCAN+rVV10": 0.11, "rev-vdW-DF2": 0.1, "RPBE": 0.14}, {"member": "3", "note": "Its own record lists a doubt. At the barrier's saddle another adsorbed Cl moves most.", "r²SCAN+rVV10": 0.0, "rev-vdW-DF2": 0.0, "RPBE": 0.0}], "agreement": {"margin": 0.03, "all methods but RPBE": {"on_each_member's_sign": {"agree": 2, "disagree": 0, "too_close_to_tell": 1}, "on_each_pair's_order": {"agree": 2, "disagree": 0, "too_close_to_tell": 1}}, "all methods": {"on_each_member's_sign": {"agree": 2, "disagree": 0, "too_close_to_tell": 1}, "on_each_pair's_order": {"agree": 2, "disagree": 0, "too_close_to_tell": 1}}, "rev-vdW-DF2 against r²SCAN+rVV10": {"on_each_member's_sign": {"agree": 2, "disagree": 0, "too_close_to_tell": 1}, "on_each_pair's_order": {"agree": 2, "disagree": 0, "too_close_to_tell": 1}, "mean_difference": 0.01, "mean_absolute_difference_as_percent_of_the_mean_size": 20.0, "mean_absolute_difference_in_changes_between_members_as_percent_of_their_mean_size": 35.7}, "RPBE against r²SCAN+rVV10": {"on_each_member's_sign": {"agree": 2, "disagree": 0, "too_close_to_tell": 1}, "on_each_pair's_order": {"agree": 2, "disagree": 0, "too_close_to_tell": 1}, "mean_difference": 0.0133, "mean_absolute_difference_as_percent_of_the_mean_size": 16.0, "mean_absolute_difference_in_changes_between_members_as_percent_of_their_mean_size": 21.4}}}, {"quantity": "the reaction energy of the ligand's uptake, to the lowest adsorbed product found, in eV", "methods_and_checks": ["Plane-wave PAW DFT on slabs in the DFT code, with no zero-point terms. A learned potential proposed the structures, r²SCAN+rVV10 converged them, and any other method is a single point on those. This sort of step hasn't been checked against measurements. In a related check of 14 measured bonds of H, O, Cl and I atoms to metals, r²SCAN+rVV10 overbound by a mean 12% (28% in the four with a halogen), where RPBE erred by 5%. RPBE has no dispersion term, so can put a state that dispersion binds, as it does a large adsorbed molecule, far too high. The methods' agreement is therefore also counted without it."], "members": [{"member": "1", "note": "Its own record lists a doubt.", "r²SCAN+rVV10": -0.54, "rev-vdW-DF2": -0.45, "RPBE": -0.25}, {"member": "2", "note": "Its own record lists a doubt.", "r²SCAN+rVV10": -0.17, "rev-vdW-DF2": -0.21, "RPBE": -0.5}, {"member": "3", "note": "Its own record lists a doubt.", "r²SCAN+rVV10": -0.48, "rev-vdW-DF2": -0.41, "RPBE": -0.36}], "agreement": {"margin": 0.03, "all methods but RPBE": {"on_each_member's_sign": {"agree": 3, "disagree": 0}, "on_each_pair's_order": {"agree": 3, "disagree": 0}}, "all methods": {"on_each_member's_sign": {"agree": 3, "disagree": 0}, "on_each_pair's_order": {"agree": 0, "disagree": 3}}, "rev-vdW-DF2 against r²SCAN+rVV10": {"on_each_member's_sign": {"agree": 3, "disagree": 0}, "on_each_pair's_order": {"agree": 3, "disagree": 0}, "mean_difference": 0.04, "mean_absolute_difference_as_percent_of_the_mean_size": 16.8, "mean_absolute_difference_in_changes_between_members_as_percent_of_their_mean_size": 35.1}, "RPBE against r²SCAN+rVV10": {"on_each_member's_sign": {"agree": 3, "disagree": 0}, "on_each_pair's_order": {"agree": 0, "disagree": 3}, "mean_difference": 0.0267, "mean_absolute_difference_as_percent_of_the_mean_size": 62.2, "mean_absolute_difference_in_changes_between_members_as_percent_of_their_mean_size": 167.6}}}, {"quantity": "the desorption energy of the lowest adsorbed product found, in eV", "methods_and_checks": ["Plane-wave PAW DFT on slabs in the DFT code, with no zero-point terms. A learned potential proposed the structures, r²SCAN+rVV10 converged them, and any other method is a single point on those. This sort of step hasn't been checked against measurements. In a related check of 14 measured bonds of H, O, Cl and I atoms to metals, r²SCAN+rVV10 overbound by a mean 12% (28% in the four with a halogen), where RPBE erred by 5%. RPBE has no dispersion term, so can put a state that dispersion binds, as it does a large adsorbed molecule, far too high. The methods' agreement is therefore also counted without it."], "members": [{"member": "1", "note": "Its own record lists a doubt.", "r²SCAN+rVV10": 4.53, "rev-vdW-DF2": 4.81, "RPBE": 2.87}, {"member": "2", "note": "Its own record lists a doubt.", "r²SCAN+rVV10": 4.58, "rev-vdW-DF2": 4.64, "RPBE": 2.64}, {"member": "3", "note": "Its own record lists a doubt.", "r²SCAN+rVV10": 5.0, "rev-vdW-DF2": 4.91, "RPBE": 2.4}], "agreement": {"margin": 0.03, "all methods but RPBE": {"on_each_member's_sign": {"agree": 3, "disagree": 0}, "on_each_pair's_order": {"agree": 2, "disagree": 1}}, "all methods": {"on_each_member's_sign": {"agree": 3, "disagree": 0}, "on_each_pair's_order": {"agree": 0, "disagree": 3}}, "rev-vdW-DF2 against r²SCAN+rVV10": {"on_each_member's_sign": {"agree": 3, "disagree": 0}, "on_each_pair's_order": {"agree": 2, "disagree": 1}, "mean_difference": 0.0833, "mean_absolute_difference_as_percent_of_the_mean_size": 3.0, "mean_absolute_difference_in_changes_between_members_as_percent_of_their_mean_size": 78.7}, "RPBE against r²SCAN+rVV10": {"on_each_member's_sign": {"agree": 3, "disagree": 0}, "on_each_pair's_order": {"agree": 0, "disagree": 3}, "mean_difference": -2.07, "mean_absolute_difference_as_percent_of_the_mean_size": 43.9, "mean_absolute_difference_in_changes_between_members_as_percent_of_their_mean_size": 200.0}}}, {"quantity": "the reaction energy, to the product in the gas, in eV", "methods_and_checks": ["Plane-wave PAW DFT on slabs in the DFT code, with no zero-point terms. A learned potential proposed the structures, r²SCAN+rVV10 converged them, and any other method is a single point on those. This sort of step hasn't been checked against measurements. In a related check of 14 measured bonds of H, O, Cl and I atoms to metals, r²SCAN+rVV10 overbound by a mean 12% (28% in the four with a halogen), where RPBE erred by 5%. RPBE has no dispersion term, so can put a state that dispersion binds, as it does a large adsorbed molecule, far too high. The methods' agreement is therefore also counted without it."], "members": [{"member": "1", "note": "Its own record lists a doubt.", "r²SCAN+rVV10": 4.0, "rev-vdW-DF2": 4.35, "RPBE": 2.62}, {"member": "2", "note": "Its own record lists a doubt.", "r²SCAN+rVV10": 4.41, "rev-vdW-DF2": 4.43, "RPBE": 2.14}, {"member": "3", "note": "Its own record lists a doubt.", "r²SCAN+rVV10": 4.52, "rev-vdW-DF2": 4.5, "RPBE": 2.04}], "agreement": {"margin": 0.03, "all methods but RPBE": {"on_each_member's_sign": {"agree": 3, "disagree": 0}, "on_each_pair's_order": {"agree": 3, "disagree": 0}}, "all methods": {"on_each_member's_sign": {"agree": 3, "disagree": 0}, "on_each_pair's_order": {"agree": 0, "disagree": 3}}, "rev-vdW-DF2 against r²SCAN+rVV10": {"on_each_member's_sign": {"agree": 3, "disagree": 0}, "on_each_pair's_order": {"agree": 3, "disagree": 0}, "mean_difference": 0.117, "mean_absolute_difference_as_percent_of_the_mean_size": 3.0, "mean_absolute_difference_in_changes_between_members_as_percent_of_their_mean_size": 71.2}, "RPBE against r²SCAN+rVV10": {"on_each_member's_sign": {"agree": 3, "disagree": 0}, "on_each_pair's_order": {"agree": 0, "disagree": 3}, "mean_difference": -2.04, "mean_absolute_difference_as_percent_of_the_mean_size": 47.4, "mean_absolute_difference_in_changes_between_members_as_percent_of_their_mean_size": 211.5}}}]}